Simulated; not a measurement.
{"defect": "a vacancy of O", "passivant": "H", "place": "1.2 Å into the amorphous SiO₂ from interface 1, the Ga face, (0001), of GaN under SiO₂", "stack": "SiO₂ on the polar faces of GaN", "series": ["the passivants of one O vacancy (at O241, a vacancy of O) in a stack of SiO₂ on the polar faces of GaN, by the passivant", "H at the O vacancy of amorphous SiO₂ in a stack of SiO₂ on the polar faces of GaN, by its depth at interface 1, the Ga face, (0001), of GaN under SiO₂"], "model": "The clean cell has 266 atoms and is 11.5 × 11.5 Å in the plane. It repeats 12 Å of GaN and 13 Å of amorphous SiO₂, with no vacuum. In the plane the GaN has r²SCAN's lattice constant (a = 3.184 Å). The film is one small, fully bonded network of about 2.3 g/cm³, which stands in for the glass. Interface 1 has 12 Ga–O bonds to the film. Interface 2 has seven N–Si and four N–Ga bonds to the film, with four Ga atoms in the film beside it. Both faces' bonding was chosen by counting electrons, to fill every bond and to offset the crystal's polarisation. The cell has one threefold Ga atom and three threefold O atoms. The cell is one of 48 networks that were annealed by switching bonds under a model of springs, with six H atoms on chosen sorts of site. The learned potential PET-MAD relaxed the lowest, and r²SCAN chose among eight for a low energy, a clean gap, a small field in the channel and a usual density. The cell was aged until 47 anneals and pushes with PET-MAD proposed nothing that r²SCAN put 0.01 eV lower. r²SCAN then relaxed its atoms and its period. A real interface has many local structures, and this is only one.", "method": "Plane-wave PAW DFT in our DFT code, with waves that fade out about a cutoff of 510 eV and end at 561, the one k-point (¼, ¼, ¼) and 0.01 eV of Gaussian smearing. The meta-GGA r²SCAN and the screened hybrid HSE06 each relaxed all the atoms, at a fixed lattice. The learned potential PET-MAD, which knows no charge, relaxed 48 starts of the bare defect and 44 with the passivant, and proposed their forms. Rough neutral single points, and then the relaxed states' orbitals, suggested which charges could be stable with the Fermi level between about -1.0 and 4.8 eV on HSE06's scale below. No charge past ±4 was tried, nor past ±2 in a cell that differs from the clean one only by an O atom or an added H. r²SCAN relaxed the likeliest forms, and any that were built by rule, with the charge +2, +1 or 0 when bare and +3, +1, 0 or −1 with the passivant. In each charge that the bare defect or the passivated one held, it also relaxed any new form among the lowest two that another learned potential found from those forms and 32 or more distortions. For the bare and the passivated defect that search had two rounds, whose starts and forms are counted together, repeats included. The second had more and other distortions, and handed up to twice as many forms to r²SCAN. HSE06 relaxed the lowest of them, and further starts. Each charge's lowest state was then solved again with a free spin and a search for lower electronic states. A charge counts only if it stays at the defect, and its periodic images are removed by this study's own solution of Komsa and Pasquarello's model for layered dielectrics. The single points are only of the charges that HSE06 holds. So small a cell can't show a shallow level. A layer's band edges are calculated apart, in the same functional on a k-mesh, and lined up by the potential at its inner atoms. They are the bulk material's, and lack a thin layer's confinement, though a monolayer's are those of the lone sheet. A crystal's have r²SCAN's shift from spin–orbit coupling, which nothing else has, and a glass's lie in the tails of its bands. No energy has vibrations or temperature.", "known_errors": "Against 10 measured activation energies of H₂'s reaction with dangling bonds and of the H's loss, with zero-point terms, HSE06 was 0.35 eV off on average (16% of their size). That missed our marks, but beat predicting no change between like cases. The others' mean misses were: HISS 0.36 eV (17%), r²SCAN 0.39 eV (18%). At the Si and Ge of a channel, its barriers counted from H₂ in the gas were on average 0.33 eV too low (21%), and its energies to free an H atom 0.48 eV too high (18%). Some of the measured barriers count from H₂ dissolved in the oxide, which could move that first error by 0.1 eV (6%) either way. Those are all in Si, SiGe, SiC or SiO₂, and no other material's, passivant's or step's energy was checked. r²SCAN's anharmonic X–H stretches were on average 2.6% from 12 measured ones, some of them on free surfaces. That failed our check, as it did no better between like cases than predicting no change. Against 10 measured levels of dangling bonds at Si and SiC under SiO₂, HSE06 was 0.58 eV off on average (28% of the gap). That failed our check, as it did no better between like cases than predicting no change. On Si its +1/0 levels were on average 0.31 eV too low (28%), and its 0/−1 levels 0.13 eV too high (12%). On SiC those of a C adatom over a second-layer C, which may not be the measured centre, were 2.01 eV too high (62%). On the hollow site, which was tried afterwards, its +1/0 level was 0.43 eV too low (13%), and its 0/−1 level 0.92 eV too high (28%). Against 46 measured levels of main-group defects in bulk crystals, placed in the middle of such stacks' channels, HSE06 gave a value for 43, and was 0.13 eV off on average (7% of the gap). That missed our marks, but beat predicting no change between like cases. Against 24 measured levels of transition metals placed likewise, HSE06 was 0.18 eV off on average (13% of the gap). That passed our check. Against 9 measured levels in insulators, which are less surely assigned, HSE06 gave a value for 7, and was 0.54 eV off on average (8% of the insulator's calculated gap), mostly too low. That missed our marks, but beat predicting no change between like cases. Against 36 measured valence offsets at insulators, HSE06 was 0.73 eV off on average (36% of their size), mostly too low. That missed our marks, but beat predicting no change between like cases. HSE06's isotropic hyperfine couplings were a median of 22% from 9 measured ones. That missed our marks, but beat predicting no change between like cases. This stack's HSE06 barrier for holes from GaN into amorphous SiO₂, at its (0001) face, is 1.16 eV (53%) under the median of 4 laboratories' measurements, which span 1.4 eV. This stack's HSE06 barrier for holes from GaN into amorphous SiO₂, at its (000-1) face, is 1.60 eV (60%) under the median of 2 laboratories' measurements, which span 1.1 eV. This stack's HSE06 barrier for electrons from GaN into amorphous SiO₂, at its (0001) face, is 0.31 eV (11%) over one laboratory's measurement. This stack's HSE06 barrier for electrons from GaN into amorphous SiO₂, at its (000-1) face, is 1.10 eV (52%) over one laboratory's measurement. A 4×4 k-mesh moved r²SCAN's formation energies of seven defects by up to 0.03 eV (about 1%) in a stack on Si that is 12 Å wide, and a Si vacancy's by 0.18 eV (about 5%) in one of 11 Å. The search for forms had one round unless the method says two, and it can miss a lower one, above all in a glass. After one round, a harder search put some charge over 0.1 eV lower in r²SCAN in 18 of 70 random defects, by 0.55 eV on average (19% of those formation energies) and up to 1.3. After two, a third round did so in 8 of 50 others, by 0.47 eV on average (23% of those formation energies) and up to 1.0. A state with fewer than two unpaired electrons had our DFT code's light search for lower electronic states, and its standard one lowered none of 180 such states. In 139 defects, VASP's r²SCAN levels on the same structures differed by 0.02 eV on average (0.8% of the first layer's HSE06 gap). In 73 cases drawn at random, a wider search from another seed found a passivated form over 0.1 eV lower in r²SCAN for 21, by up to 3.44 eV (74% of its binding energy). In 69 cases, VASP's r²SCAN binding energy on the same structures differed by 0.03 eV on average (0.5%).", "notes": ["In HSE06's charge +3 the passivant has left the vacancy's neighbours, and bonds only to O247. That charge's energies and levels are those of the open vacancy with the passivant beside it.", "The lone interstitial: In HSE06's charge +1 it brings the new bond O158–H267.", "Bare: The defect may have further levels in its own layer's wider gap, since a charge whose orbital lies in the bands of GaN can't be kept on it here.", "With the passivant: In HSE06 these atoms have left their sites in the clean stack, by up to 1.7 Å: in charge +3 and +1, Si204 and O243; in charge −1, O153, Si204 and O243. The energies and levels of such a charge include that rearrangement.", "With the passivant: In charge +1 the atoms ended in different forms in HSE06 and r²SCAN, so part of their difference is one of structure.", "With the passivant: The defect may have further levels in its own layer's wider gap, since a charge whose orbital lies in the bands of GaN can't be kept on it here."], "conventions": "Edges, levels and orbitals count from each functional's own valence edge of GaN, where that layer comes nearest to the bare defect, though a lone interstitial inside that layer counts from the edge at its own place. A built-in field makes that edge vary with depth, which moves any energy that changes the charge. A binding energy is what it takes to remove the passivant, and a reaction energy is negative where passivation gives energy off. An energy at an edge or at mid-gap has the Fermi level there in GaN, and each defect in its lowest held charge. Atoms keep their numbers in the clean stack, added ones follow those, and z runs across the layers. Each near atom is at its periodic image nearest the defect, so a bond may cross the cell's edge. An IAO charge is an atom's charge in our DFT code's intrinsic atomic orbitals.", "band_edges_eV": {"HSE06": {"GaN": {"valence": 0.0, "conduction": 3.21}, "amorphous SiO₂": {"valence": -1.04, "conduction": 6.43}}, "HISS": {"GaN": {"valence": 0.0, "conduction": 4.06}, "amorphous SiO₂": {"valence": -1.33, "conduction": 7.21}}, "TASK": {"GaN": {"valence": 0.0, "conduction": 3.11}, "amorphous SiO₂": {"valence": -0.92, "conduction": 7.57}}, "r²SCAN": {"GaN": {"valence": 0.0, "conduction": 2.36}, "amorphous SiO₂": {"valence": -0.76, "conduction": 5.6}}, "G₀W₀ from HSE06, in the bulk crystal, on HSE06's scale, with no like correction to the defect's levels": {"known_error": "G₀W₀'s edges aren't shown to be better than the hybrids'. It has no vertex terms or vibrations, its gap of Si is 1.41 eV, or 26% over the 1.12 measured at room temperature, and a start from r²SCAN made seven crystals' gaps 6 to 15% narrower.", "GaN": {"valence": -0.8, "conduction": 3.11}}}, "binding_energy_eV": {"against a free H atom": {"with both in charge +1": {"HSE06": 3.47, "HISS": 3.57, "r²SCAN": 3.51}, "with both in charge 0": {"HSE06": 2.37, "HISS": 2.53, "r²SCAN": 2.53}, "at the valence edge": {"HSE06": 4.12, "HISS": 4.56, "r²SCAN": 3.55}, "at mid-gap": {"HSE06": 2.52, "HISS": 2.54, "r²SCAN": 2.76}, "at the conduction edge": {"HSE06": 2.93, "HISS": 3.41, "r²SCAN": 2.75}}, "against interstitial H, as found at one place 3.9 Å into the amorphous SiO₂": {"at the valence edge, where HSE06 gives that the charge +1": {"HSE06": -1.04, "r²SCAN": -1.06}, "at mid-gap, where HSE06 gives that the charge +1": {"HSE06": -1.04, "r²SCAN": -0.67}, "at the conduction edge, where HSE06 gives that the charge +1": {"HSE06": 0.98, "r²SCAN": 0.5}}}, "reaction_energy_at_mid-gap_eV": {"exchanging atoms with H₂ molecules": {"HSE06": -0.25, "HISS": -0.27, "r²SCAN": -0.43}}, "effect on the gap of GaN": {"bare, it has a deep level in the gap; with the passivant, it has a deep level in the gap, but in charge +3 the passivant has left the vacancy": ["HSE06", "HISS", "TASK", "r²SCAN"]}, "lowest_held_charges_as_the_Fermi_level_rises_through_that_gap": {"bare": {"HSE06": ["+2", "0"], "HISS": ["+2", "0"], "TASK": ["+2", "0"], "r²SCAN": ["+2", "0"]}, "passivated": {"HSE06": ["+3", "+1", "−1"], "HISS": ["+3", "+1", "−1"], "TASK": ["+3", "+1", "−1"], "r²SCAN": ["+3", "+1", "−1"]}}, "charge_transition_levels_eV": {"bare": {"+2/+1, which are never the lowest together in HSE06": {"HSE06": 2.62, "HISS": 3.07, "TASK": 1.99, "r²SCAN": 1.93}, "+2/0": {"HSE06": 2.33, "HISS": 2.9, "TASK": 1.72, "r²SCAN": 1.67}, "+1/0, which are never the lowest together in HSE06": {"HSE06": 2.04, "HISS": 2.73, "TASK": 1.45, "r²SCAN": 1.41}}, "passivated": {"+3/+1": {"HSE06": 1.63, "HISS": 2.03, "TASK": 0.88, "r²SCAN": 0.99}, "+1/0, which are never the lowest together in HSE06": {"HSE06": 3.13, "HISS": 3.76, "TASK": 2.62, "r²SCAN": 2.39}, "+1/−1": {"HSE06": 2.89, "HISS": 3.47, "TASK": 2.3, "r²SCAN": 2.27}, "0/−1, which are never the lowest together in HSE06": {"HSE06": 2.65, "HISS": 3.18, "TASK": 1.99, "r²SCAN": 2.14}}}, "agreement_of_the_functionals": {"spread_of_the_binding_energy_at_mid-gap": "0.24 eV, or 10% of HSE06's binding energy", "all_give_the_reaction_with_the_elements_one_sign": true}, "bare_at_mid-gap_in_HSE06": [{"charge": "+2", "net_spin_moment_mu_B": 0, "atoms": [{"atom": "Si204", "bonds_angstrom": {"O261": 1.569, "O243": 1.574, "O265": 1.621, "O245": 1.814}, "bond_angles_degrees": [86.1, 108.8, 110.6, 111.6, 116.0, 119.4], "iao_charge": 1.81, "iao_charge_in_the_clean_stack": 1.78}, {"atom": "Ga147", "bonds_angstrom": {"N134": 1.874, "N133": 1.875, "N131": 1.885}, "bond_angles_degrees": [115.8, 118.3, 118.9], "iao_charge": 0.98, "iao_charge_in_the_clean_stack": 0.96}, {"atom": "Ga136", "bonds_angstrom": {"N129": 1.873, "N122": 1.882, "N121": 1.901}, "bond_angles_degrees": [116.9, 117.0, 120.4], "iao_charge": 0.97, "iao_charge_in_the_clean_stack": 0.96}, {"atom": "O153", "bonds_angstrom": {"Si185": 1.613, "Ga150": 1.815}, "bond_angles_degrees": [128.6], "iao_charge": -0.87, "iao_charge_in_the_clean_stack": -0.81}], "distances_across_the_defect_angstrom": {"Si204–Ga147": 4.61}, "new_bonds_angstrom": {"Si204–O245": 1.81}, "broken_bonds_angstrom": {"Ga136–O153": 3.5}, "largest_move_of_a_host_atom_angstrom": {"within 5 Å": 1.33, "beyond": 0.44}, "included_correction_for_periodic_images_eV": 0.5}], "passivated_in_HSE06": [{"charge": "+3", "net_spin_moment_mu_B": 0, "atoms": [{"atom": "H267", "bonds_angstrom": {"O247": 0.974}, "iao_charge": 0.42}, {"atom": "Ga136", "bonds_angstrom": {"N129": 1.871, "N122": 1.88, "N121": 1.898}, "bond_angles_degrees": [116.8, 117.2, 120.4], "iao_charge": 0.97, "iao_charge_in_the_clean_stack": 0.96}, {"atom": "O153", "bonds_angstrom": {"Si185": 1.612, "Ga150": 1.818}, "bond_angles_degrees": [129.9], "iao_charge": -0.87, "iao_charge_in_the_clean_stack": -0.81}], "new_bonds_angstrom": {"Si204–O245": 1.81, "O247–H267": 0.97}, "broken_bonds_angstrom": {"Ga136–O153": 3.49}, "largest_move_of_a_host_atom_angstrom": {"within 5 Å": 0.47, "beyond": 1.34}, "included_correction_for_periodic_images_eV": 1.16, "near_atoms_angstrom": {"O261": [-1.04, 1.94, -0.43], "Ga147": [-0.1, -0.58, -2.46], "Si204": [-0.85, 2.29, 1.09], "O265": [-1.51, 1.13, 2.02], "O254": [0.76, -0.72, 2.86], "N134": [0.38, 1.2, -2.78], "O153": [2.32, 2.12, -0.3], "O243": [0.53, 2.92, 1.48], "Ga139": [-0.98, 2.45, -2.17], "Ga150": [2.15, 1.71, -2.07], "N131": [-1.88, -1.13, -2.68], "O260": [2.25, -2.26, 1.42], "N133": [1.21, -1.91, -2.72], "H267": [0.14, -3.63, 0.29], "O229": [-2.43, -2.73, -0.06], "Si182": [1.18, -2.26, 2.64], "Si185": [1.78, 3.4, 0.52], "O247": [0.9, -3.76, -0.3], "Ga144": [-3.22, 0.18, -2.45], "N129": [2.53, 3.46, -2.86], "Ga136": [4.27, 4.01, -2.48], "N121": [-5.83, 2.7, -2.61], "N122": [5.11, -5.64, -2.76]}}, {"charge": "+1", "net_spin_moment_mu_B": 0, "atoms": [{"atom": "H267", "bonds_angstrom": {"Ga147": 1.548}, "iao_charge": -0.11}, {"atom": "Ga136", "bonds_angstrom": {"N129": 1.87, "N122": 1.884, "N121": 1.902}, "bond_angles_degrees": [117.0, 117.3, 119.8], "iao_charge": 0.96, "iao_charge_in_the_clean_stack": 0.96}, {"atom": "O153", "bonds_angstrom": {"Si185": 1.608, "Ga150": 1.825}, "bond_angles_degrees": [128.6], "iao_charge": -0.87, "iao_charge_in_the_clean_stack": -0.81}], "new_bonds_angstrom": {"Ga147–H267": 1.55, "Si204–O245": 1.83}, "broken_bonds_angstrom": {"Ga136–O153": 3.46}, "largest_move_of_a_host_atom_angstrom": {"within 5 Å": 1.35, "beyond": 0.43}, "included_correction_for_periodic_images_eV": 0.14}, {"charge": "0", "net_spin_moment_mu_B": 1, "atoms": [{"atom": "H267", "bonds_angstrom": {"Si204": 1.533}, "iao_charge": -0.22}, {"atom": "Ga144", "bonds_angstrom": {"N126": 1.98, "N132": 2.009, "N131": 2.019}, "bond_angles_degrees": [105.5, 106.0, 107.7], "iao_charge": 0.61, "iao_charge_in_the_clean_stack": 0.97}], "new_bonds_angstrom": {"Si204–H267": 1.53}, "largest_move_of_a_host_atom_angstrom": {"within 5 Å": 0.42, "beyond": 0.08}, "hirshfeld_spins": {"Ga144": 0.51}, "hyperfine_couplings_MHz": [{"atom": "Ga144", "isotope": "Ga-69", "isotropic": 3652.5, "principal_values": [3554.4, 3554.6, 3848.6]}, {"atom": "N131", "isotope": "N-14", "isotropic": 43.5, "principal_values": [40.3, 40.5, 49.8]}, {"atom": "N132", "isotope": "N-14", "isotropic": 39.2, "principal_values": [36.0, 36.1, 45.7]}, {"atom": "N126", "isotope": "N-14", "isotropic": 32.9, "principal_values": [29.5, 29.6, 39.6]}], "localised_orbitals": [{"eV": 2.4, "spin": "up", "filling": 1.0, "share_on_the_near_atoms": 0.62, "largest_shares": {"Ga144": 0.48, "N131": 0.08, "N132": 0.08, "N126": 0.08}}], "included_correction_for_periodic_images_eV": 0.0}, {"charge": "−1", "net_spin_moment_mu_B": 0, "atoms": [{"atom": "H267", "bonds_angstrom": {"Si204": 1.684, "Ga147": 1.812}, "bond_angles_degrees": [116.3], "iao_charge": -0.15}, {"atom": "Ga150", "bonds_angstrom": {"O243": 1.83, "N129": 1.962, "N134": 1.978, "N135": 1.979}, "bond_angles_degrees": [104.0, 105.4, 106.3, 110.1, 111.8, 118.9], "iao_charge": 0.95, "iao_charge_in_the_clean_stack": 0.95}, {"atom": "O153", "bonds_angstrom": {"Si185": 1.629, "Ga136": 1.79}, "bond_angles_degrees": [118.1], "iao_charge": -0.89, "iao_charge_in_the_clean_stack": -0.81}, {"atom": "Si204", "bonds_angstrom": {"O261": 1.594, "O265": 1.622, "H267": 1.684, "Ga144": 2.473}, "bond_angles_degrees": [95.3, 102.0, 104.4, 105.4, 110.0, 135.3], "iao_charge": 1.21, "iao_charge_in_the_clean_stack": 1.78}, {"atom": "O243", "bonds_angstrom": {"Si185": 1.629, "Ga150": 1.83}, "bond_angles_degrees": [115.7], "iao_charge": -0.86, "iao_charge_in_the_clean_stack": -0.9}], "new_bonds_angstrom": {"Ga144–Si204": 2.47, "Ga147–H267": 1.81, "Ga150–O243": 1.83, "Si204–H267": 1.68}, "broken_bonds_angstrom": {"Ga150–O153": 3.42, "Si204–O243": 4.19}, "largest_move_of_a_host_atom_angstrom": {"within 5 Å": 1.59, "beyond": 1.68}, "localised_orbitals": [{"eV": 0.84, "spin": "both", "filling": 1.0, "share_on_the_near_atoms": 0.74, "largest_shares": {"Si204": 0.23, "Ga144": 0.19, "O261": 0.1, "N132": 0.09}}], "included_correction_for_periodic_images_eV": 0.11}], "hydrogen's_vibrations_in_r²SCAN": {"charge": "+3", "stretches_with_only_that_bond's_atoms_moving_per_cm": [{"bond": "O247–H267", "length_angstrom": 0.977, "with_H": {"harmonic": 3523, "anharmonic_fundamental": 3304}, "with_D": {"harmonic": 2565, "anharmonic_fundamental": 2448}}], "harmonic_modes_of_its_H_with_all_other_atoms_held_per_cm": [637, 981, 3427], "their_zero_point_energy_eV": {"H": 0.313, "D": 0.221}}, "higher_forms_with_the_passivant": {"charge +3": {"r²SCAN": [{"eV_higher": 0.04, "net_spin_moment_mu_B": 0, "new_bonds_angstrom": {"Si204–O245": 1.8, "O247–H267": 1.02}, "broken_bonds_angstrom": {"Ga136–O153": 3.47}}, {"eV_higher": 0.15, "net_spin_moment_mu_B": 0, "new_bonds_angstrom": {"O153–H267": 0.97, "Si204–O245": 1.8}, "broken_bonds_angstrom": {"Ga136–O153": 3.55}}, {"eV_higher": 1.27, "net_spin_moment_mu_B": 0, "new_bonds_angstrom": {"Si204–O245": 1.75, "O261–H267": 0.97}, "broken_bonds_angstrom": {"Ga136–O153": 3.49}}]}, "charge +1": {"HSE06": [{"eV_higher": 0.06, "net_spin_moment_mu_B": 0, "new_bonds_angstrom": {"Si204–H267": 1.55}}], "r²SCAN": [{"eV_higher": 0.68, "net_spin_moment_mu_B": 0, "new_bonds_angstrom": {"Ga147–Si204": 2.63, "O229–H267": 0.98}}, {"eV_higher": 0.78, "net_spin_moment_mu_B": 0, "new_bonds_angstrom": {"Ga147–Si204": 2.65, "O261–H267": 0.98}}, {"eV_higher": 0.91, "net_spin_moment_mu_B": 0, "new_bonds_angstrom": {"Ga147–H267": 1.55, "O153–Si204": 1.83}, "broken_bonds_angstrom": {"Ga136–O153": 4.18}}, {"eV_higher": 1.38, "net_spin_moment_mu_B": 0, "new_bonds_angstrom": {"Ga147–Si204": 2.64, "O243–H267": 0.98}, "broken_bonds_angstrom": {"Ga136–O153": 2.74}}]}, "charge 0": {"r²SCAN": [{"eV_higher": 0.14, "net_spin_moment_mu_B": 1, "new_bonds_angstrom": {"Si204–H267": 1.48}}, {"eV_higher": 0.97, "net_spin_moment_mu_B": 1, "new_bonds_angstrom": {"Ga147–H267": 1.8, "Ga150–O243": 1.86, "Si204–H267": 1.72}, "broken_bonds_angstrom": {"Ga150–O153": 3.33, "Si204–O243": 2.75}}, {"eV_higher": 1.05, "net_spin_moment_mu_B": 1, "new_bonds_angstrom": {"Ga147–H267": 1.54}}, {"eV_higher": 1.12, "net_spin_moment_mu_B": 1, "new_bonds_angstrom": {"Ga150–O243": 1.83, "Si204–H267": 1.51}, "broken_bonds_angstrom": {"Ga150–O153": 3.4, "Si204–O243": 3.91}}]}, "charge −1": {"r²SCAN": [{"eV_higher": 0.95, "net_spin_moment_mu_B": 0, "new_bonds_angstrom": {"Si204–H267": 1.53}}, {"eV_higher": 0.99, "net_spin_moment_mu_B": 0, "new_bonds_angstrom": {"Si204–H267": 1.46}, "broken_bonds_angstrom": {"Ga136–O153": 3.27, "Ga149–O152": 3.2}}]}}, "run_times": ["r²SCAN relaxation in our DFT code, 41 runs (265 to 267 atoms): 59 to 812 s each on 16 vCPUs (AMD EPYC, Intel Xeon).", "search of the defect's forms with the learned potential PET-MAD, 6 runs (265 to 267 atoms): 287 to 680 s each on 16 vCPUs (AMD EPYC, Intel Xeon).", "r²SCAN single point with a search for lower states in our DFT code, 8 runs (265 to 267 atoms): 171 to 419 s each on 16 vCPUs (AMD EPYC, Intel Xeon).", "r²SCAN rough single points on the proposed forms in our DFT code, 9 runs (265 to 267 atoms): 58 to 240 s each on 16 vCPUs (AMD EPYC, AMD EPYC 9755, Intel Xeon, Intel Xeon 6975P-C).", "relaxations with a learned potential, and not DFT, 19 runs (265 to 267 atoms): 6 to 22 s each on one shared H100.", "HSE06 relaxation in our DFT code, 3 runs (266 to 267 atoms): 367 to 536 s each on 16 vCPUs (AMD EPYC, Intel Xeon).", "HSE06 single point with a search for lower states in our DFT code, 7 runs (265 to 267 atoms): 35 to 41 s each on one H200.", "HSE06 relaxation in our DFT code, 3 runs (265 atoms): 18 to 27 s each on one H200.", "HISS single point with a search for lower states in our DFT code, 2 runs (265 to 266 atoms): 51 to 93 s each on one H200.", "HISS single point with a search for lower states in our DFT code, 2 runs (265 atoms): 812 to 1,510 s each on 32 vCPUs (Intel Xeon).", "TASK single point with a search for lower states in our DFT code, 4 runs (265 to 266 atoms): 142 to 323 s each on 16 vCPUs (AMD EPYC, Intel Xeon).", "r²SCAN relaxation in our DFT code, 27 runs (266 atoms): 12 to 29 s each on one H100.", "r²SCAN single point with a search for lower states in our DFT code, 5 runs (266 atoms): 13 to 21 s each on one H100.", "HSE06 relaxation in our DFT code, 5 runs (266 atoms): 19 to 33 s each on one H100.", "HSE06 single point with a search for lower states in our DFT code, 4 runs (266 atoms): 40 to 47 s each on one H100.", "HISS single point with a search for lower states in our DFT code, 4 runs (266 atoms): 57 to 77 s each on one H100.", "TASK single point with a search for lower states in our DFT code, 4 runs (266 atoms): 14 to 16 s each on one H100.", "r²SCAN displacements of hydrogen in our DFT code (266 atoms): 946 s on 16 vCPUs (Intel Xeon Platinum 8488C).", "HSE06 relaxation in our DFT code (267 atoms): 738 s on 32 vCPUs (Intel Xeon)."]}